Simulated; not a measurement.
{"material": "amorphous Dy₂Si₂O₇ on SiGe₃", "family": "amorphous insulators on silicon, germanium and other cubic channels", "design": {"channel": "SiGe3", "host": "Dy", "guest": "Si", "share": 0.5, "nitrogen": 0}, "what": "one periodic stack of amorphous Dy₂Si₂O₇ and SiGe₃(001), with two interfaces", "formula": "Dy22Ge64O93Si46", "method": "A stack is periodic, with two abrupt interfaces on SiGe₃(001), and has no native oxide, interlayer, hydrogen or fixed charge. The insulator has just enough extra anions to take the electrons of the faces' cut bonds. The channel is an unstrained, ordered cell of eight atoms, and not a random alloy. The insulator was melted and quenched between the faces by the learned potential PET-MAD, with every mass set to 25 u, under restraints that keep the channel whole, its back bonds free of anions, the anions apart and the film unpolarised. Then r²SCAN relaxed it for up to about eight steps at one k-point, with the channel's inner planes held, and lined up the two sides by the potentials at their atoms. The insulator's edges are medians over 6 cells of the glass alone, which PET-MAD quenched and r²SCAN relaxed. They are from PBE0 with 1/ε∞ of exact exchange, in one snapshot of PET-MAD's zero-point and 300 K vibrations. The channel's edges are HSE06's at r²SCAN's lattice, with the valence edge raised as spin–orbit coupling raises r²SCAN's. The code is our DFT code, but for the channel's lattice and spin–orbit shift and the glass's ε∞, which are VASP's.", "check_against_measurements": {"summary": "This method failed its check, against internal photoemission from one group on 12 channels and photoemission from seven groups on silicon. Between channels, a change in the insulator's conduction edge over the channel's valence edge was 0.68 eV off (root mean square), where 0.5 was allowed and predicting no change gives 0.70. A change of insulator was 0.69 eV off for electrons, against 0.64, and 0.87 for holes, against 0.92. Without silica, both were about twice as far off as predicting no change. Against internal photoemission, the conduction edges of insulators other than silica lay 0.5 eV too low on silicon, on average, and 0.5 eV too high on germanium. Barriers for holes were 0.7 eV too high on average, and Al₂O₃'s and HfO₂'s on silicon 0.9 to 2.3 eV too high. Nine of the alloy channels weren't compared, SiGe among them. The channel's gap, which the barrier for electrons subtracts, is unchecked, as are the density, the permittivity and the bonds.", "properties": {}}, "known_limit": "Where our DFT code holds a lanthanide's 4f shell in the core, it uses pslibrary's PAW files with an added f projector. That projector was set by agreement with VASP, so a repeat in VASP isn't wholly independent.", "caveats": ["The potential feels no long-range field, and it sets where the ions near the interface end up, and so the interface's dipole. Melting eight pairs again in r²SCAN moved their mean barriers by up to 0.7 eV, and the standard errors leave that out.", "A stack has a gap if r²SCAN gives it over 0.3 eV at its one k-point. The others are averaged in, and the mean is unsound if they are the majority.", "The learned potential treated Dy as Y. DFT has Dy with its 4f shell in the core, so the edges leave out any 4f levels.", "By our own rule, a cell is partly crystallised if its cations' strongest Bragg peak is over half a perfect crystal's. Glassy ones have 0.15 to 0.4 of it, and some lie between.", "The hybrid's gaps of these glasses can miss those of real films by about 2 eV either way. Silica's is 9.9 eV against a measured 8.9 (Afanas'ev and Stesmans, 2000)."], "this_stack": {"electron_barrier_ev": 3.341, "hole_barrier_ev": 3.1, "r2scan_gap_at_one_k_point_ev": 0.704}, "mean_of_all_stacks": {"electron_barrier_ev": 3.109, "hole_barrier_ev": 3.332, "percent_with_a_gap": 90.0}, "partly_crystallised": false, "strongest_bragg_peak_of_the_cations": 0.184, "mean_atom_of_the_channel_faces": {"bonds_to_insulator_anions": 2.0, "bonds_to_insulator_cations": 0.0, "bonds_along_the_face": 0.0, "share_with_under_four_bonds": 0.062}, "largest_force_left_ev_angstrom": 0.031, "quench_ps": 13.8, "structure_from_learned_potential": {"lattice_angstrom": [[11.229, 0.0, 0.0], [0.0, 11.229, 0.0], [0.0, 0.0, 32.143]], "sites_fractional": [["Ge", 0.9763, 0.994, 0.4322], ["Ge", 0.261, 0.267, 0.4395], ["Ge", 0.0267, 0.5248, 0.4327], ["Ge", 0.2383, 0.7348, 0.4318], ["Ge", 0.5252, 0.0139, 0.444], ["Ge", 0.7363, 0.2306, 0.4311], ["Ge", 0.4759, 0.4769, 0.4369], ["Ge", 0.7552, 0.7766, 0.4351], ["Ge", 0.373, 0.119, 0.3985], ["Ge", 0.3689, 0.6145, 0.3898], ["Ge", 0.8686, 0.1229, 0.3853], ["Ge", 0.869, 0.6268, 0.3944], ["Si", 0.1328, 0.3791, 0.3912], ["Si", 0.1255, 0.8802, 0.3935], ["Si", 0.6224, 0.3759, 0.3934], ["Si", 0.6187, 0.8815, 0.3913], ["Si", 0.2508, 0.9996, 0.3516], ["Si", 0.2483, 0.4954, 0.3468], ["Si", 0.7434, 0.9953, 0.347], ["Si", 0.7474, 0.4982, 0.3512], ["Ge", 0.0039, 0.2541, 0.3493], ["Ge", 0.9996, 0.7529, 0.3507], ["Ge", 0.497, 0.2482, 0.3516], ["Ge", 0.4987, 0.7486, 0.3503], ["Ge", 0.1264, 0.1236, 0.3057], ["Ge", 0.3736, 0.3764, 0.3057], ["Ge", 0.1264, 0.6236, 0.3057], ["Ge", 0.3736, 0.8764, 0.3057], ["Ge", 0.6264, 0.1236, 0.3057], ["Ge", 0.8736, 0.3764, 0.3057], ["Ge", 0.6264, 0.6236, 0.3057], ["Ge", 0.8736, 0.8764, 0.3057], ["Ge", 0.0014, 0.9986, 0.261], ["Ge", 0.2486, 0.2514, 0.261], ["Ge", 0.0014, 0.4986, 0.261], ["Ge", 0.2486, 0.7514, 0.261], ["Ge", 0.5014, 0.9986, 0.261], ["Ge", 0.7486, 0.2514, 0.261], ["Ge", 0.5014, 0.4986, 0.261], ["Ge", 0.7486, 0.7514, 0.261], ["Ge", 0.3736, 0.1236, 0.2174], ["Ge", 0.3736, 0.6236, 0.2174], ["Ge", 0.8736, 0.1236, 0.2174], ["Ge", 0.8736, 0.6236, 0.2174], ["Si", 0.1264, 0.3764, 0.2174], ["Si", 0.1264, 0.8764, 0.2174], ["Si", 0.6264, 0.3764, 0.2174], ["Si", 0.6264, 0.8764, 0.2174], ["Si", 0.2486, 0.9986, 0.1747], ["Si", 0.2486, 0.4986, 0.1747], ["Si", 0.7486, 0.9986, 0.1747], ["Si", 0.7486, 0.4986, 0.1747], ["Ge", 0.0014, 0.2514, 0.1747], ["Ge", 0.0014, 0.7514, 0.1747], ["Ge", 0.5014, 0.2514, 0.1747], ["Ge", 0.5014, 0.7514, 0.1747], ["Ge", 0.1264, 0.1236, 0.131], ["Ge", 0.3736, 0.3764, 0.131], ["Ge", 0.1264, 0.6236, 0.131], ["Ge", 0.3736, 0.8764, 0.131], ["Ge", 0.6264, 0.1236, 0.131], ["Ge", 0.8736, 0.3764, 0.131], ["Ge", 0.6264, 0.6236, 0.131], ["Ge", 0.8736, 0.8764, 0.131], ["Ge", 0.0009, 0.0041, 0.0834], ["Ge", 0.2492, 0.2535, 0.0839], ["Ge", 0.9984, 0.5019, 0.0862], ["Ge", 0.2546, 0.7482, 0.0855], ["Ge", 0.4936, 0.0074, 0.0888], ["Ge", 0.7527, 0.2518, 0.0843], ["Ge", 0.5085, 0.494, 0.083], ["Ge", 0.7498, 0.7523, 0.0864], ["Ge", 0.3822, 0.1301, 0.0401], ["Ge", 0.3804, 0.6211, 0.0393], ["Ge", 0.8788, 0.1325, 0.036], ["Ge", 0.8746, 0.6279, 0.0413], ["Si", 0.125, 0.3832, 0.0423], ["Si", 0.1392, 0.8831, 0.0435], ["Si", 0.6529, 0.3891, 0.0381], ["Si", 0.6245, 0.8893, 0.0499], ["Si", 0.2851, 0.9762, 0.0003], ["Si", 0.2233, 0.526, 0.9997], ["Si", 0.7308, 0.006, 0.002], ["Si", 0.7916, 0.5154, 0.9796], ["Ge", 0.9951, 0.2945, 0.9875], ["Ge", 0.0265, 0.7476, 0.0001], ["Ge", 0.5426, 0.2354, 0.9992], ["Ge", 0.4988, 0.779, 0.003], ["O", 0.2165, 0.5444, 0.5974], ["O", 0.0751, 0.1046, 0.6651], ["Dy", 0.9813, 0.7522, 0.8869], ["O", 0.0903, 0.5621, 0.6636], ["Si", 0.8655, 0.0407, 0.7363], ["Dy", 0.4786, 0.7276, 0.6234], ["O", 0.7775, 0.0747, 0.6181], ["O", 0.3293, 0.8876, 0.8936], ["O", 0.6813, 0.7637, 0.4828], ["O", 0.4649, 0.3975, 0.5586], ["Dy", 0.2766, 0.302, 0.5548], ["Si", 0.0836, 0.0105, 0.8357], ["Dy", 0.5528, 0.393, 0.6189], ["O", 0.1565, 0.0422, 0.8792], ["O", 0.7063, 0.4516, 0.9451], ["Si", 0.7, 0.4462, 0.8948], ["O", 0.691, 0.8696, 0.8209], ["Si", 0.266, 0.0153, 0.9089], ["Si", 0.2066, 0.6244, 0.6381], ["Dy", 0.7443, 0.906, 0.6485], ["O", 0.1724, 0.962, 0.7995], ["Si", 0.5123, 0.0939, 0.7996], ["O", 0.1683, 0.2997, 0.9057], ["Dy", 0.3272, 0.9468, 0.7524], ["Dy", 0.3205, 0.6487, 0.7399], ["Dy", 0.6373, 0.8567, 0.7553], ["O", 0.9142, 0.4371, 0.9793], ["Si", 0.3861, 0.338, 0.7899], ["O", 0.187, 0.7872, 0.7343], ["O", 0.392, 0.3512, 0.4528], ["O", 0.5058, 0.5454, 0.4872], ["O", 0.3882, 0.154, 0.5881], ["O", 0.1604, 0.7375, 0.8623], ["Dy", 0.1082, 0.3104, 0.8419], ["O", 0.5007, 0.9582, 0.4956], ["O", 0.6559, 0.1047, 0.4543], ["O", 0.5338, 0.0239, 0.7564], ["O", 0.999, 0.464, 0.4808], ["Dy", 0.4887, 0.0105, 0.5662], ["O", 0.7695, 0.0416, 0.8791], ["O", 0.7955, 0.7094, 0.6342], ["O", 0.2637, 0.4701, 0.9557], ["O", 0.2962, 0.4951, 0.5192], ["Si", 0.8788, 0.5133, 0.8285], ["O", 0.0022, 0.7989, 0.9501], ["O", 0.6593, 0.0929, 0.5491], ["Si", 0.9822, 0.2128, 0.675], ["Si", 0.3363, 0.3571, 0.7042], ["Dy", 0.098, 0.9064, 0.6858], ["O", 0.8082, 0.0847, 0.7789], ["O", 0.4325, 0.9825, 0.8228], ["O", 0.8897, 0.1651, 0.7091], ["O", 0.7608, 0.8061, 0.8978], ["Si", 0.8639, 0.5918, 0.7439], ["Dy", 0.9491, 0.7518, 0.5929], ["O", 0.3871, 0.8824, 0.9852], ["Si", 0.7255, 0.776, 0.9469], ["O", 0.4758, 0.4159, 0.8187], ["Si", 0.0861, 0.4705, 0.7043], ["O", 0.6449, 0.1029, 0.977], ["O", 0.9455, 0.8989, 0.6413], ["O", 0.1266, 0.639, 0.4547], ["Dy", 0.4977, 0.7571, 0.5037], ["O", 0.1871, 0.2787, 0.6125], ["O", 0.0173, 0.1387, 0.8288], ["O", 0.3514, 0.8404, 0.5789], ["O", 0.9859, 0.9604, 0.7386], ["O", 0.1629, 0.9768, 0.5953], ["Si", 0.7471, 0.1678, 0.5809], ["O", 0.7963, 0.6526, 0.9571], ["O", 0.9293, 0.3765, 0.8287], ["O", 0.4443, 0.7888, 0.7519], ["O", 0.9959, 0.525, 0.7375], ["O", 0.8039, 0.5266, 0.7844], ["O", 0.9667, 0.627, 0.8311], ["O", 0.3401, 0.7731, 0.4696], ["O", 0.0397, 0.3433, 0.6884], ["O", 0.8881, 0.9078, 0.5578], ["Dy", 0.8164, 0.184, 0.8327], ["O", 0.1574, 0.7625, 0.6275], ["O", 0.4179, 0.397, 0.7442], ["Si", 0.2066, 0.8435, 0.5837], ["O", 0.3798, 0.4012, 0.8911], ["O", 0.7087, 0.3077, 0.8811], ["O", 0.6092, 0.5693, 0.6409], ["O", 0.7716, 0.8959, 0.9715], ["O", 0.4739, 0.6339, 0.5583], ["O", 0.9338, 0.248, 0.6293], ["O", 0.1288, 0.7708, 0.5498], ["Dy", 0.2717, 0.1351, 0.6465], ["O", 0.6939, 0.2907, 0.5962], ["Si", 0.4377, 0.9592, 0.8722], ["O", 0.7603, 0.9612, 0.7132], ["Si", 0.708, 0.6457, 0.6676], ["O", 0.864, 0.8882, 0.4511], ["O", 0.5711, 0.9395, 0.8889], ["O", 0.2298, 0.0296, 0.9568], ["Si", 0.2468, 0.4166, 0.9096], ["O", 0.2495, 0.3501, 0.8019], ["O", 0.4152, 0.1962, 0.7891], ["Dy", 0.0393, 0.4081, 0.6097], ["O", 0.2114, 0.6224, 0.7963], ["O", 0.5849, 0.7554, 0.9563], ["O", 0.2835, 0.2273, 0.7061], ["O", 0.8035, 0.5245, 0.8721], ["O", 0.8721, 0.1678, 0.551], ["O", 0.3773, 0.6116, 0.8536], ["O", 0.6306, 0.7568, 0.6872], ["Si", 0.2312, 0.6231, 0.8465], ["Dy", 0.597, 0.1597, 0.9055], ["Dy", 0.9874, 0.2707, 0.5013], ["Si", 0.4321, 0.515, 0.5323], ["O", 0.9784, 0.0732, 0.4793], ["O", 0.6063, 0.1448, 0.8319], ["O", 0.2812, 0.9752, 0.6882], ["O", 0.3271, 0.6496, 0.6646], ["O", 0.1351, 0.6336, 0.9885], ["O", 0.5769, 0.8834, 0.6078], ["O", 0.7793, 0.5676, 0.7027], ["O", 0.8885, 0.7298, 0.7507], ["O", 0.1796, 0.5062, 0.8743], ["O", 0.9884, 0.9015, 0.8424], ["Dy", 0.9772, 0.0551, 0.6007], ["O", 0.196, 0.2339, 0.4873], ["O", 0.0886, 0.3681, 0.547], ["O", 0.4102, 0.3768, 0.6621], ["O", 0.5043, 0.2702, 0.949], ["O", 0.3936, 0.0877, 0.8953], ["O", 0.817, 0.2911, 0.4706], ["O", 0.974, 0.5702, 0.5753], ["Dy", 0.0559, 0.7806, 0.7871], ["Si", 0.4536, 0.4899, 0.8613], ["Dy", 0.117, 0.57, 0.5296], ["O", 0.2272, 0.4615, 0.7144], ["Si", 0.7071, 0.9156, 0.8672], ["Dy", 0.8053, 0.003, 0.5109], ["O", 0.5807, 0.5175, 0.8811]]}, "structure_after_r2scan": {"lattice_angstrom": [[11.229, 0.0, 0.0], [0.0, 11.229, 0.0], [0.0, 0.0, 32.143]], "sites_fractional": [["Ge", 0.9733, 0.9899, 0.4336], ["Ge", 0.2589, 0.2662, 0.4402], ["Ge", 0.025, 0.5223, 0.4326], ["Ge", 0.2352, 0.7312, 0.4338], ["Ge", 0.5236, 0.0091, 0.443], ["Ge", 0.7322, 0.228, 0.4323], ["Ge", 0.4722, 0.4729, 0.4372], ["Ge", 0.7556, 0.7743, 0.4342], ["Ge", 0.37, 0.1177, 0.3994], ["Ge", 0.3666, 0.614, 0.3909], ["Ge", 0.8678, 0.1219, 0.3867], ["Ge", 0.8693, 0.6251, 0.3947], ["Si", 0.1324, 0.3787, 0.3917], ["Si", 0.125, 0.8782, 0.3953], ["Si", 0.6217, 0.375, 0.3945], ["Si", 0.62, 0.8792, 0.391], ["Si", 0.2492, 0.998, 0.3517], ["Si", 0.2482, 0.4949, 0.3467], ["Si", 0.7436, 0.9958, 0.3469], ["Si", 0.7469, 0.4975, 0.351], ["Ge", 0.0031, 0.253, 0.3493], ["Ge", 0.9995, 0.7523, 0.3509], ["Ge", 0.4958, 0.2474, 0.3519], ["Ge", 0.498, 0.7474, 0.35], ["Ge", 0.1264, 0.1236, 0.3057], ["Ge", 0.3736, 0.3764, 0.3057], ["Ge", 0.1264, 0.6236, 0.3057], ["Ge", 0.3736, 0.8764, 0.3057], ["Ge", 0.6264, 0.1236, 0.3057], ["Ge", 0.8736, 0.3764, 0.3057], ["Ge", 0.6264, 0.6236, 0.3057], ["Ge", 0.8736, 0.8764, 0.3057], ["Ge", 0.0014, 0.9986, 0.261], ["Ge", 0.2486, 0.2514, 0.261], ["Ge", 0.0014, 0.4986, 0.261], ["Ge", 0.2486, 0.7514, 0.261], ["Ge", 0.5014, 0.9986, 0.261], ["Ge", 0.7486, 0.2514, 0.261], ["Ge", 0.5014, 0.4986, 0.261], ["Ge", 0.7486, 0.7514, 0.261], ["Ge", 0.3736, 0.1236, 0.2174], ["Ge", 0.3736, 0.6236, 0.2174], ["Ge", 0.8736, 0.1236, 0.2174], ["Ge", 0.8736, 0.6236, 0.2174], ["Si", 0.1264, 0.3764, 0.2174], ["Si", 0.1264, 0.8764, 0.2174], ["Si", 0.6264, 0.3764, 0.2174], ["Si", 0.6264, 0.8764, 0.2174], ["Si", 0.2486, 0.9986, 0.1747], ["Si", 0.2486, 0.4986, 0.1747], ["Si", 0.7486, 0.9986, 0.1747], ["Si", 0.7486, 0.4986, 0.1747], ["Ge", 0.0014, 0.2514, 0.1747], ["Ge", 0.0014, 0.7514, 0.1747], ["Ge", 0.5014, 0.2514, 0.1747], ["Ge", 0.5014, 0.7514, 0.1747], ["Ge", 0.1264, 0.1236, 0.131], ["Ge", 0.3736, 0.3764, 0.131], ["Ge", 0.1264, 0.6236, 0.131], ["Ge", 0.3736, 0.8764, 0.131], ["Ge", 0.6264, 0.1236, 0.131], ["Ge", 0.8736, 0.3764, 0.131], ["Ge", 0.6264, 0.6236, 0.131], ["Ge", 0.8736, 0.8764, 0.131], ["Ge", 0.0037, 0.0011, 0.0844], ["Ge", 0.2525, 0.2487, 0.0854], ["Ge", 0.9949, 0.5045, 0.087], ["Ge", 0.2535, 0.7467, 0.0855], ["Ge", 0.4926, 0.007, 0.089], ["Ge", 0.7501, 0.2542, 0.084], ["Ge", 0.5069, 0.4933, 0.0832], ["Ge", 0.7506, 0.7497, 0.0873], ["Ge", 0.3782, 0.1256, 0.0391], ["Ge", 0.3764, 0.6161, 0.0387], ["Ge", 0.8685, 0.1174, 0.0376], ["Ge", 0.8699, 0.6255, 0.0407], ["Si", 0.1323, 0.3853, 0.0462], ["Si", 0.1338, 0.8776, 0.043], ["Si", 0.6458, 0.3867, 0.0361], ["Si", 0.6208, 0.8823, 0.0514], ["Si", 0.2797, 0.9701, 0.0012], ["Si", 0.2175, 0.5237, 0.9995], ["Si", 0.7202, 0.9939, 0.0017], ["Si", 0.7771, 0.5009, 0.9833], ["Ge", 0.9751, 0.2965, 0.0069], ["Ge", 0.0173, 0.7443, 0.0006], ["Ge", 0.5383, 0.2286, 0.9987], ["Ge", 0.494, 0.7742, 0.0049], ["O", 0.2076, 0.5378, 0.5966], ["O", 0.0653, 0.0983, 0.6664], ["Dy", 0.9702, 0.7335, 0.8865], ["O", 0.0804, 0.5493, 0.6627], ["Si", 0.8526, 0.0224, 0.7351], ["Dy", 0.4653, 0.7215, 0.6227], ["O", 0.7661, 0.0703, 0.6192], ["O", 0.3205, 0.8716, 0.8947], ["O", 0.676, 0.7507, 0.48], ["O", 0.4534, 0.3941, 0.5591], ["Dy", 0.2674, 0.2993, 0.555], ["Si", 0.0721, 0.9917, 0.8357], ["Dy", 0.5365, 0.3845, 0.6194], ["O", 0.1438, 0.0222, 0.8797], ["O", 0.7128, 0.4314, 0.9446], ["Si", 0.6888, 0.4267, 0.895], ["O", 0.6763, 0.8519, 0.8215], ["Si", 0.255, 0.9984, 0.9091], ["Si", 0.1956, 0.6154, 0.6377], ["Dy", 0.7316, 0.8971, 0.6467], ["O", 0.1597, 0.9473, 0.7989], ["Si", 0.5013, 0.0765, 0.7989], ["O", 0.1411, 0.2854, 0.9099], ["Dy", 0.3162, 0.9333, 0.7522], ["Dy", 0.3034, 0.6396, 0.7408], ["Dy", 0.629, 0.838, 0.7545], ["O", 0.9064, 0.4232, 0.985], ["Si", 0.372, 0.3186, 0.791], ["O", 0.1718, 0.7775, 0.7332], ["O", 0.3913, 0.3466, 0.4542], ["O", 0.4999, 0.5406, 0.4881], ["O", 0.3784, 0.149, 0.5886], ["O", 0.1523, 0.7111, 0.8731], ["Dy", 0.0928, 0.2906, 0.8437], ["O", 0.4983, 0.9521, 0.4948], ["O", 0.652, 0.1001, 0.4549], ["O", 0.5242, 0.005, 0.7565], ["O", 0.9941, 0.4577, 0.4802], ["Dy", 0.4771, 0.0048, 0.5648], ["O", 0.7586, 0.0249, 0.8789], ["O", 0.7838, 0.7003, 0.6333], ["O", 0.247, 0.4623, 0.9555], ["O", 0.287, 0.4902, 0.5189], ["Si", 0.8647, 0.4968, 0.8268], ["O", 0.9859, 0.7854, 0.9502], ["O", 0.648, 0.09, 0.5502], ["Si", 0.971, 0.2051, 0.6769], ["Si", 0.3202, 0.3496, 0.7059], ["Dy", 0.091, 0.8989, 0.6831], ["O", 0.7986, 0.0607, 0.779], ["O", 0.4202, 0.9672, 0.823], ["O", 0.8795, 0.1488, 0.7099], ["O", 0.7482, 0.7912, 0.8987], ["Si", 0.8415, 0.582, 0.7428], ["Dy", 0.9352, 0.748, 0.591], ["O", 0.3841, 0.8785, 0.9873], ["Si", 0.7166, 0.7632, 0.9479], ["O", 0.4636, 0.3881, 0.8219], ["Si", 0.0708, 0.4654, 0.7049], ["O", 0.639, 0.0928, 0.9772], ["O", 0.9324, 0.8915, 0.6408], ["O", 0.1206, 0.6369, 0.4561], ["Dy", 0.4974, 0.7506, 0.5036], ["O", 0.176, 0.2743, 0.6133], ["O", 0.0025, 0.1187, 0.8303], ["O", 0.3379, 0.8364, 0.5812], ["O", 0.9716, 0.938, 0.7372], ["O", 0.1492, 0.9689, 0.5988], ["Si", 0.7358, 0.1639, 0.5821], ["O", 0.7808, 0.6377, 0.9597], ["O", 0.9174, 0.3607, 0.8286], ["O", 0.4316, 0.7745, 0.7522], ["O", 0.9833, 0.5367, 0.7359], ["O", 0.7916, 0.5047, 0.7822], ["O", 0.9513, 0.612, 0.8297], ["O", 0.3324, 0.7658, 0.4736], ["O", 0.0193, 0.3365, 0.6937], ["O", 0.8724, 0.9069, 0.5578], ["Dy", 0.803, 0.1653, 0.8319], ["O", 0.1445, 0.7534, 0.6279], ["O", 0.401, 0.3859, 0.7467], ["Si", 0.1937, 0.8372, 0.5849], ["O", 0.3571, 0.3741, 0.8926], ["O", 0.6997, 0.2881, 0.8814], ["O", 0.5944, 0.5609, 0.6388], ["O", 0.764, 0.8841, 0.9721], ["O", 0.4626, 0.6305, 0.5585], ["O", 0.9245, 0.2421, 0.6313], ["O", 0.1161, 0.7671, 0.5505], ["Dy", 0.261, 0.1298, 0.6469], ["O", 0.6827, 0.2861, 0.5983], ["Si", 0.4265, 0.9443, 0.8722], ["O", 0.7458, 0.9479, 0.7117], ["Si", 0.6934, 0.6361, 0.6654], ["O", 0.8597, 0.8866, 0.4531], ["O", 0.5597, 0.9265, 0.8894], ["O", 0.2213, 0.0162, 0.9572], ["Si", 0.2253, 0.3991, 0.9107], ["O", 0.2361, 0.3289, 0.8041], ["O", 0.4035, 0.1775, 0.7875], ["Dy", 0.0268, 0.4014, 0.6093], ["O", 0.1962, 0.6221, 0.7991], ["O", 0.5757, 0.7475, 0.958], ["O", 0.2662, 0.2203, 0.707], ["O", 0.7819, 0.5087, 0.8687], ["O", 0.8621, 0.1655, 0.5527], ["O", 0.3618, 0.5847, 0.8557], ["O", 0.6159, 0.7468, 0.685], ["Si", 0.2164, 0.6056, 0.8489], ["Dy", 0.5859, 0.1435, 0.9047], ["Dy", 0.9829, 0.2669, 0.5012], ["Si", 0.4225, 0.5116, 0.5322], ["O", 0.9753, 0.0702, 0.4808], ["O", 0.5945, 0.1278, 0.8315], ["O", 0.2727, 0.9674, 0.6883], ["O", 0.3139, 0.6411, 0.6651], ["O", 0.1252, 0.6282, 0.9914], ["O", 0.5657, 0.8767, 0.6059], ["O", 0.762, 0.5554, 0.7009], ["O", 0.8465, 0.721, 0.7531], ["O", 0.1616, 0.4827, 0.8733], ["O", 0.9799, 0.8796, 0.8414], ["Dy", 0.9639, 0.0499, 0.6014], ["O", 0.1925, 0.2334, 0.4882], ["O", 0.0802, 0.3646, 0.5475], ["O", 0.3956, 0.3711, 0.6643], ["O", 0.4998, 0.2591, 0.9484], ["O", 0.3808, 0.0731, 0.8951], ["O", 0.8061, 0.2784, 0.4752], ["O", 0.9651, 0.5652, 0.5754], ["Dy", 0.0292, 0.7718, 0.7818], ["Si", 0.4363, 0.4625, 0.864], ["Dy", 0.1078, 0.5651, 0.5295], ["O", 0.2108, 0.4539, 0.7168], ["Si", 0.6947, 0.8991, 0.8673], ["Dy", 0.7961, 0.0098, 0.5101], ["O", 0.5607, 0.4888, 0.8866]]}, "definitions": "The barrier for holes is the channel's valence edge less the insulator's, and that for electrons is the insulator's conduction edge less the channel's. By our own rule, the glass's valence edge passes over one filled level for every 20 anions, which in oxides usually puts it 0.2 to 0.7 eV under the highest, and with nitrogen can put it further. Its conduction edge passes over up to as many empty levels that are spread over fewer than ten atoms.", "run_times": ["r²SCAN and HSE06 on the channel's crystal in our DFT code (8 atoms): 227 s on 16 vCPUs (AMD EPYC).", "melt, quench and vibrations of the glass with PET-MAD, 6 runs (110 atoms): 1,764 to 3,794 s each on 4 vCPUs (AMD EPYC).", "r²SCAN relaxation of the glass in our DFT code, 6 runs (110 atoms): 126 to 556 s each on 16 vCPUs (AMD EPYC, Intel Xeon).", "levels of the glass in our DFT code, once with HSE06 and twice with dielectric-dependent PBE0, 6 runs (110 atoms): 210 to 660 s each on 16 vCPUs (AMD EPYC, Intel Xeon).", "melt and quench of the insulator on the channel with PET-MAD, 10 runs (225 atoms): 1,137 to 1,587 s each on 16 vCPUs (AMD EPYC).", "r²SCAN relaxation of the stack in our DFT code, 10 runs (225 atoms): 158 to 414 s each on 16 vCPUs (AMD EPYC, Intel Xeon)."]}